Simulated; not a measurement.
{"formula": "Ti4Ni2O", "space_group": "Fd-3m", "property": "shifts of the vibrations at Γ with pressure", "method": {"name": "harmonic modes at Γ, from force constants by displacements in r²SCAN, in cells with 2% less and more volume, with the shape and atoms relaxed, in the same magnetic order", "program": "The DFT code, with our own scripts for the modes and their slopes", "known_error": "In our only test on a metal, Sb, the slope was nearly twice the measured one, while in 14 insulators without moments, half of 62 measured slopes, all under 10 cm⁻¹ per GPa, were met within 0.4."}, "notes": ["A Grüneisen parameter is −d ln ν/d ln V, and a slope is that times the frequency over the bulk modulus, both at zero pressure and 0 K.", "In our tests, two codes' Grüneisen parameters differed by up to 0.15 for lines above 170 cm⁻¹, and mostly by up to 0.4 for those from 90 to 150, and none under 90 was compared. For a line near 90 cm⁻¹ that pressure softens fast, they were −5.9 and −4.4.", "The k-points can move a metal's low modes far: in our tests a denser mesh raised one by half in one metal, and made a large imaginary one real in another.", "The remaining notes are on the crystal's structure and ground state.", "r²SCAN can give a metal moments that are too large, or that the real one lacks, and can choose the wrong order."], "caution": "Some of these results are doubtful; see the notes after them.", "structure": {"origin_choice": 2, "cell": {"a": 11.285}, "sites": [["Ti", "16c", 0, 0, 0], ["Ti", "48f", 0.4416, 0.125, 0.125], ["Ni", "32e", 0.207, 0.207, 0.207], ["O", "16d", 0.5, 0.5, 0.5]], "relaxed_in": "r²SCAN", "starting_structure": "a measured one from the Crystallography Open Database"}, "values": {"highest_mode_slope_cm-1_per_GPa": 6.9, "highest_mode_gruneisen_parameter": 2.44, "least_gruneisen_parameter_of_modes_from_50_cm-1": null, "modes": [{"frequency_cm-1": 124, "symmetry": "Eu", "allowed_in": "neither Raman nor infrared", "gruneisen_parameter": null, "slope_cm-1_per_GPa": null, "kinetic_energy_and_motion": "Ti 64%, Ni 35%"}, {"frequency_cm-1": 125, "symmetry": "T1u", "allowed_in": "infrared", "gruneisen_parameter": null, "slope_cm-1_per_GPa": null, "kinetic_energy_and_motion": "Ni 57%, Ti 41%"}, {"frequency_cm-1": 137, "symmetry": "T2u", "allowed_in": "neither Raman nor infrared", "gruneisen_parameter": 1.2, "slope_cm-1_per_GPa": 1.0, "kinetic_energy_and_motion": "Ni 54%, Ti 46%"}, {"frequency_cm-1": 156, "symmetry": "T2g", "allowed_in": "Raman", "gruneisen_parameter": 0.3, "slope_cm-1_per_GPa": 0.2, "kinetic_energy_and_motion": "Ni 76%, Ti 24%"}, {"frequency_cm-1": 166, "symmetry": "Eu", "allowed_in": "neither Raman nor infrared", "gruneisen_parameter": 0.1, "slope_cm-1_per_GPa": 0.1, "kinetic_energy_and_motion": "Ti 64%, Ni 33%"}, {"frequency_cm-1": 167, "symmetry": "T2u", "allowed_in": "neither Raman nor infrared", "gruneisen_parameter": 1.3, "slope_cm-1_per_GPa": 1.2, "kinetic_energy_and_motion": "Ti 72%, Ni 24%"}, {"frequency_cm-1": 171, "symmetry": "T1g", "allowed_in": "neither Raman nor infrared", "gruneisen_parameter": 0.38, "slope_cm-1_per_GPa": 0.4, "kinetic_energy_and_motion": "Ni 53%, Ti 47%"}, {"frequency_cm-1": 173, "symmetry": "T2g", "allowed_in": "Raman", "gruneisen_parameter": 0.28, "slope_cm-1_per_GPa": 0.3, "kinetic_energy_and_motion": "Ni 63%, Ti 37%"}, {"frequency_cm-1": 177, "symmetry": "T1u", "allowed_in": "infrared", "gruneisen_parameter": null, "slope_cm-1_per_GPa": null, "kinetic_energy_and_motion": "Ni 70%, Ti 28%"}, {"frequency_cm-1": 190, "symmetry": "A2u", "allowed_in": "neither Raman nor infrared", "gruneisen_parameter": null, "slope_cm-1_per_GPa": null, "kinetic_energy_and_motion": "Ni 89%"}, {"frequency_cm-1": 191, "symmetry": "Eg", "allowed_in": "Raman", "gruneisen_parameter": 0.86, "slope_cm-1_per_GPa": 1.0, "kinetic_energy_and_motion": "Ti 97%"}, {"frequency_cm-1": 194, "symmetry": "T1g", "allowed_in": "neither Raman nor infrared", "gruneisen_parameter": 1.93, "slope_cm-1_per_GPa": 2.2, "kinetic_energy_and_motion": "Ti 54%, Ni 46%"}, {"frequency_cm-1": 200, "symmetry": "Eg", "allowed_in": "Raman", "gruneisen_parameter": 1.22, "slope_cm-1_per_GPa": 1.4, "kinetic_energy_and_motion": "Ni 97%"}, {"frequency_cm-1": 209, "symmetry": "A1g", "allowed_in": "Raman", "gruneisen_parameter": null, "slope_cm-1_per_GPa": null, "kinetic_energy_and_motion": "Ni 95%"}, {"frequency_cm-1": 214, "symmetry": "T2g", "allowed_in": "Raman", "gruneisen_parameter": null, "slope_cm-1_per_GPa": null, "kinetic_energy_and_motion": "Ni 57%, Ti 43%"}, {"frequency_cm-1": 230, "symmetry": "T1g", "allowed_in": "neither Raman nor infrared", "gruneisen_parameter": 2.49, "slope_cm-1_per_GPa": 3.4, "kinetic_energy_and_motion": "Ti 99%"}, {"frequency_cm-1": 231, "symmetry": "T1u", "allowed_in": "infrared", "gruneisen_parameter": 0.74, "slope_cm-1_per_GPa": 1.0, "kinetic_energy_and_motion": "Ti 90%"}, {"frequency_cm-1": 246, "symmetry": "T1u", "allowed_in": "infrared", "gruneisen_parameter": 1.53, "slope_cm-1_per_GPa": 2.2, "kinetic_energy_and_motion": "Ti 93%"}, {"frequency_cm-1": 261, "symmetry": "T2u", "allowed_in": "neither Raman nor infrared", "gruneisen_parameter": 0.93, "slope_cm-1_per_GPa": 1.4, "kinetic_energy_and_motion": "Ti 78%"}, {"frequency_cm-1": 269, "symmetry": "A2u", "allowed_in": "neither Raman nor infrared", "gruneisen_parameter": 1.51, "slope_cm-1_per_GPa": 2.4, "kinetic_energy_and_motion": "Ti 98%"}, {"frequency_cm-1": 271, "symmetry": "Eu", "allowed_in": "neither Raman nor infrared", "gruneisen_parameter": 1.62, "slope_cm-1_per_GPa": 2.6, "kinetic_energy_and_motion": "Ti 69%, Ni 31%"}, {"frequency_cm-1": 272, "symmetry": "T2g", "allowed_in": "Raman", "gruneisen_parameter": 1.89, "slope_cm-1_per_GPa": 3.0, "kinetic_energy_and_motion": "Ti 96%"}, {"frequency_cm-1": 273, "symmetry": "T2u", "allowed_in": "neither Raman nor infrared", "gruneisen_parameter": 1.47, "slope_cm-1_per_GPa": 2.4, "kinetic_energy_and_motion": "Ti 87%"}, {"frequency_cm-1": 276, "symmetry": "T1u", "allowed_in": "infrared", "gruneisen_parameter": 1.04, "slope_cm-1_per_GPa": 1.7, "kinetic_energy_and_motion": "Ti 94%"}, {"frequency_cm-1": 281, "symmetry": "A1g", "allowed_in": "Raman", "gruneisen_parameter": 0.63, "slope_cm-1_per_GPa": 1.0, "kinetic_energy_and_motion": "Ti 95%"}, {"frequency_cm-1": 316, "symmetry": "T1u", "allowed_in": "infrared", "gruneisen_parameter": 1.24, "slope_cm-1_per_GPa": 2.3, "kinetic_energy_and_motion": "Ti 76%, Ni 24%"}, {"frequency_cm-1": 332, "symmetry": "A2u", "allowed_in": "neither Raman nor infrared", "gruneisen_parameter": null, "slope_cm-1_per_GPa": null, "kinetic_energy_and_motion": "Ti 91%"}, {"frequency_cm-1": 335, "symmetry": "T2g", "allowed_in": "Raman", "gruneisen_parameter": 1.81, "slope_cm-1_per_GPa": 3.6, "kinetic_energy_and_motion": "Ti 100%"}, {"frequency_cm-1": 454, "symmetry": "T1u", "allowed_in": "infrared", "gruneisen_parameter": 2.17, "slope_cm-1_per_GPa": 5.8, "kinetic_energy_and_motion": "O 98%; stretches Ti–O"}, {"frequency_cm-1": 460, "symmetry": "Eu", "allowed_in": "neither Raman nor infrared", "gruneisen_parameter": 2.13, "slope_cm-1_per_GPa": 5.8, "kinetic_energy_and_motion": "O 97%; stretches Ti–O"}, {"frequency_cm-1": 470, "symmetry": "T2u", "allowed_in": "neither Raman nor infrared", "gruneisen_parameter": 2.45, "slope_cm-1_per_GPa": 6.8, "kinetic_energy_and_motion": "O 83%, Ti 17%; stretches Ti–O"}, {"frequency_cm-1": 473, "symmetry": "A2u", "allowed_in": "neither Raman nor infrared", "gruneisen_parameter": 2.02, "slope_cm-1_per_GPa": 5.6, "kinetic_energy_and_motion": "O 99%; stretches Ti–O"}, {"frequency_cm-1": 480, "symmetry": "T1u", "allowed_in": "infrared", "gruneisen_parameter": 2.44, "slope_cm-1_per_GPa": 6.9, "kinetic_energy_and_motion": "O 83%, Ti 17%; stretches Ti–O"}], "bulk_modulus_GPa": 170}, "ground_state": {"method": "r²SCAN", "program": "dft", "energy_above_hull_meV_per_atom": 0, "magnetic_order": "ferromagnetic"}, "notes_on_the_results": {"notes": ["The lines at 124, 125, 177, 190, 209, 214 and 332 cm⁻¹ move too unevenly on the two sides to have a single slope. Squeezing and stretching give Grüneisen parameters of −4.21 and −1.10 at 124 cm⁻¹; −0.90 and 0.86 at 125 cm⁻¹; 0.14 and 0.99 at 177 cm⁻¹; −2.21 and 0.33 at 190 cm⁻¹; −1.64 and −0.70 at 209 cm⁻¹; 0.47 and 1.22 at 214 cm⁻¹; 0.76 and 1.30 at 332 cm⁻¹. Any other figure for such a line is the mean of the two sides', and counts as no value.", "If it's really a metal, free electrons largely hide the infrared lines.", "A separate calculation of its harmonic spectrum, by frozen waves, found no imaginary mode at its own wavevectors."]}, "run_times": {"this_property": ["r²SCAN relaxation in a fixed cell, 3 runs (28 atoms, 7×7×7 k-mesh, spin-polarised): from 47 s (2 steps) to 2.6 min (7 steps) on 16 vCPUs (AMD EPYC), summing to 4.3 min.", "r²SCAN finite-difference Γ-point phonons with their ground state, 3 runs (28 atoms, 7×7×7 k-mesh, spin-polarised): 38 to 52 min each on 16 vCPUs (AMD EPYC), summing to 2.3 h.", "Together these used 37 vCPU-hours."]}}